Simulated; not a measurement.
{"formula": "Sr3BiP", "space_group": "P2_1/c", "property": "electric field gradients and quadrupole couplings", "method": {"name": "r²SCAN+rVV10", "program": "dft", "known_error": "In our tests on 74 crystals, 83 quadrupole couplings of various elements lay typically 10% from the measured ones, and within 25% four times in five, though small ones can be far off."}, "notes": ["The gradients are for atoms at rest. Vzz is the tensor's principal value of largest size. A coupling is the size of eQVzz/h, for the isotope's tabulated quadrupole moment Q (Stone, IAEA, INDC(NDS)-0833, 2021, and for Bi arXiv:2503.19488). A site's number counts its element's sites in the structure's order. The gradients are calculated with harder PAW data than usual, which can change the gradients at elements other than Bi by about a tenth.", "Spin–orbit coupling is left out, which can move the gradients at and beside Bi. In our tests it moved some heavy elements' by next to nothing, and Bi's in Bi₂Se₃ by over half.", "The remaining notes are on the crystal's structure and ground state.", "Without spin–orbit coupling, the gap in r²SCAN+rVV10 of a compound of Pb, Bi or Po can be far wider than the real one, as it is in PbTe and Bi₂Te₃.", "With spin–orbit coupling a gap in r²SCAN+rVV10 is usually too narrow, so it needn't be nearer the real one than the gap without."], "caution": "Some of these results are doubtful; see the notes after them.", "structure": {"cell": {"a": 9.275, "b": 8.483, "c": 8.976, "beta": 99.44}, "sites": [["Sr", "4e", 0.0485, 0.0004, 0.2171], ["Sr", "4e", 0.2571, 0.6123, 0.078], ["Sr", "4e", 0.3673, 0.2044, 0.9795], ["Bi", "4e", 0.4104, 0.5657, 0.7637], ["P", "4e", 0.0597, 0.2178, 0.5089]], "relaxed_in": "r²SCAN+rVV10", "starting_structure": "a calculated one from the Alexandria database"}, "values": {"sites": {"Sr1": {"Vzz_1e21_V_per_m2": 8.75, "asymmetry": 0.25, "isotope": "87Sr", "quadrupole_coupling_size_MHz": 64.5, "highest_NQR_line_MHz": 10.7}, "Sr2": {"Vzz_1e21_V_per_m2": 7.81, "asymmetry": 0.53, "isotope": "87Sr", "quadrupole_coupling_size_MHz": 57.6, "highest_NQR_line_MHz": 9.37}, "Sr3": {"Vzz_1e21_V_per_m2": -5.39, "asymmetry": 0.95, "isotope": "87Sr", "quadrupole_coupling_size_MHz": 39.8, "highest_NQR_line_MHz": 6.11}, "Bi": {"Vzz_1e21_V_per_m2": -8.54, "asymmetry": 0.87, "Vzz_axis": "at 41° to its shortest bond (to Sr)", "isotope": "209Bi", "quadrupole_coupling_size_MHz": 87.1, "highest_NQR_line_MHz": 13.6}, "P": {"Vzz_1e21_V_per_m2": 2.28, "asymmetry": 0.91}}}, "ground_state": {"method": "r²SCAN+rVV10", "program": "dft", "energy_above_hull_meV_per_atom": 62, "magnetic_order": "none"}, "notes_on_the_results": {"notes": ["By Löwdin's projections, Bi's p orbital along the axis of Vzz holds 1.34 electrons, and the two across it 1.32 each on average. These counts move charge from anions to cations, so they compare only between sites with like neighbours, and to about 0.03 electron. In our tests an imbalance of under 0.2 electron followed the gradient poorly.", "Where the asymmetry is near 1, Vzz's sign and axis say little.", "The remaining notes are on the crystal's structure and ground state.", "The crystal lies 62 meV per atom above another structure of this formula, one built by analogy with a form of Ca₃BiP, in space group Pnma."]}, "run_times": {"this_property": ["r²SCAN+rVV10 single point with electric field gradients (20 atoms, 60 k-points, 800 eV cutoff): 34 s on 16 vCPUs (AMD EPYC).", "r²SCAN+rVV10 single point (20 atoms, 60 k-points): 24 s on 16 vCPUs (AMD EPYC).", "Together these used 15 vCPU-minutes."]}}